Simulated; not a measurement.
{"formula": "LiInMo3O8", "space_group": "P3m1", "property": "point defect", "of": {"defect": "Li on In's site"}, "method": {"name": "HSE06 supercell at one k-point, with the atoms held where r²SCAN left them after a search in PBEsol, and corrected for its size", "program": "VASP 6.6.1, with our DFT code for the band gap and the permittivities, and pydefect 0.10.1 for the correction", "known_error": "This sort of defect wasn't checked systematically, but donors' levels deeper than 0.1 eV were 0.3 eV from measured ones on average, and anion vacancies' 0.5 eV; it binds localised holes less deeply than our study in r²SCAN, by up to 2 eV in the widest gaps."}, "notes": ["Charges from 0 to −2 were calculated, in a supercell of 78 atoms whose images lie 9.9 Å apart. There, at one mean-value k-point, away from Γ, VASP relaxed eight defect structures with PBEsol, and then, with r²SCAN, the best at each charge that the defect held. A relaxation stops, often at its first step in the second functional, once it is predicted to gain under 4 meV more in the first or 8 meV in the second, and that gain is counted. One that runs out of steps may have up to 50 meV left. The size correction (after Kumagai and Oba) uses a static permittivity of 8.5 to 16.1 by axis.", "Only the nearest neighbours are listed, so longer bonds may be left out.", "In such a compound of Mo, HSE06's gap may be too wide as well as too narrow, and the levels' depths err with it.", "The remaining notes are on the crystal's structure and ground state.", "The gap in r²SCAN is typically 20 to 30% too narrow, by our tests."], "values": {"host_band_gap_eV": 2.68, "stable_charges": [0, -1, -2], "further_charges_may_be_stable": true, "transition_levels": [{"charges": "0/-1", "above_valence_band_eV": null, "below_conduction_band_eV": null}, {"charges": "-1/-2", "above_valence_band_eV": 0.96, "below_conduction_band_eV": 1.72}]}, "structure": {"cell": {"a": 5.737, "c": 5.02}, "sites": [["Li", "1a", 0, 0, 0], ["In", "1b", "1/3", "2/3", 0.0331], ["Mo", "3d", 0.813, 0.187, 0.555], ["O", "1a", 0, 0, 0.3604], ["O", "1c", "2/3", "1/3", 0.8352], ["O", "3d", 0.1587, 0.8413, 0.7795], ["O", "3d", 0.5007, 0.4993, 0.3174]], "relaxed_in": "r²SCAN", "starting_structure": "a calculated one from the Materials Project"}, "ground_state": {"method": "r²SCAN", "program": "our DFT code", "energy_above_hull_meV_per_atom": 0, "magnetic_order": "none"}, "notes_on_the_results": {"notes": ["VASP then ran HSE06 on two of the defect's structures and on the perfect cell, with the atoms held. Those are the states that were stable in r²SCAN or might become so, and the hybrid hasn't tested any other charge. The valence-band top is the perfect cell's highest level, moved by r²SCAN's step from its k-point to the true top, and the gap of 2.7 eV is HSE06's by our DFT code.", "As the Fermi level rises through the gap, the defect's charge goes from 0 to −1, then −2. (0/−1) isn't settled: at a charge of 0, a further hole may well be held like the one before it, but this method can't show by how much. (−1/−2) lies 0.96 eV above the valence-band top and 1.72 eV below the conduction-band bottom. It isn't known whether the defect can turn positive.", "Counting from the valence-band top, the study from r²SCAN's energies, in the same gap, has (0/−1) not settled; (−1/−2) at 1.00 eV. That study's energy at a charge of −1 isn't plain r²SCAN's, whose self-interaction tends to spread a carrier. The trapped hole's energy is taken from its orbital, as calculated in the same structure without that carrier.", "At a charge of −2, it has 6 O at 2.18 to 2.22 Å, where In had 6 O at 2.15 to 2.19 Å. At a charge of −1, with one unpaired electron and 81% of the atoms' spin on two Mo, it has 6 O at 2.07 to 2.33 Å, where In had 6 O at 2.15 to 2.19 Å.", "With self-interaction taken out, the study in r²SCAN traps a hole 1.00 eV from the valence-band top, at a charge of −1. Methods can differ by half an eV or more on such a carrier, even on one structure."]}, "run_times": {"this_property": ["Our DFT code, r²SCAN single point (13 atoms, 80 k-points): 7 s on 4 vCPUs (Intel Xeon).", "Our DFT code, HSE06 single point with band energies (13 atoms, 80 k-points, bands at 2 k-points): 38 s on 16 vCPUs (Intel Xeon).", "Our DFT code, r²SCAN single point with band energies (13 atoms, 150 k-points, bands at 4 k-points): 11 s on 4 vCPUs (Intel Xeon).", "Our DFT code, r²SCAN DFPT Γ-point phonons, permittivity and Born charges with their ground state (13 atoms, 150 k-points, further k-points of its own for the field's response): 49 s on 16 vCPUs (Intel Xeon).", "pydefect, finite-size charge corrections, 12 runs: 2 to 4 s each on 4 vCPUs (AMD EPYC), summing to 29 s.", "Its runs, timed or not, include those on the perfect crystal, and the semilocal search for the defect's structures."]}}